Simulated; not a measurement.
{"property": "XPS core-level shifts at a defect", "host": "zinc-blende BAs", "formula": "BAs", "space_group": "F-43m", "defect": "As on a site of B next to Be on a site of B", "symbol": "As_B–Be_B(+1)", "charge": 1, "series": ["Core-level shifts of Be in zinc-blende BAs", "Core-level shifts of the host's atoms around a guest on a site of B next to As on a site of B in zinc-blende BAs"], "method": "Every value is calculated by DFT, and not measured, in the plane-wave PAW program VASP 6.6.1. The cell has 216 sites, on a lattice from r²SCAN in our DFT code, with one mean-value k-point, a cutoff of 320 eV and the PAW files As_GW, B_GW and Be_GW. The start is the lowest state of this charge in an earlier search of many sites, shapes and spins, in r²SCAN and HSE06. Its relaxation is in the meta-GGA r²SCAN, as a closed shell. That state's bonds, charges and core levels are used to choose at most three atoms, within 5.5 Å of the defect. On that structure, r²SCAN, the screened hybrid HSE06 and the GGA PBEsol give each one's binding energy as the difference of two total energies (ΔSCF), without and with a whole core hole. Its electron leaves the cell, the valence electrons relax, and the atoms and the other core electrons are held. The hole has no spin, and there is no spin–orbit coupling. Such an energy holds a constant of the PAW file, so only its shift is given, from a reference in the same supercell. Our own code aligns each cell with the perfect one by its far atoms' core levels, and takes out the potential of a charged defect's images, as Kumagai and Oba's point charges (Phys. Rev. B 89, 195205) in the crystal's calculated static permittivity. The warm-ups start from neutral atoms' density, which in a charged cell draws a harmless warning from VASP's mixer (BRMIX).", "definitions": "A positive shift is to a higher binding energy. It's that between two peaks of one sample, with one Fermi level, in the limit of few defects. A defect that moves the Fermi level also moves all the peaks together, which isn't counted. A charged defect's own potential is counted, with no screening by free carriers or by a nearby defect of the other sign. The initial-state part is from the Kohn–Sham core level in the ground state, and the screening part is the rest, which is negative where the electrons screen the hole better than at the reference. The final state is the one that an SCF with a closed shell reached, and there are no satellites, widths or intensities. Few atoms lie beside a dilute defect, so a shift doesn't show that its peak could be seen. A small v is a vacancy.", "lab_check": "This method missed its lab check, whose mark was a mean miss of 25%. On 36 shifts of a host's atom with one or two known bonds changed, r²SCAN's mean miss was 0.63 eV, or 56% of the measured shifts' mean size (59% in HSE06 and 52% in PBEsol). Of the 34 that were measured at 0.3 eV or more, it gave 33 the right sign and 1 almost no shift, but it gave the smaller shift of Si–H in silicon the wrong sign. All are lines of O, C, Si, Ge or As, so no metal's line was checked, and none was measured at a lone defect in a bulk crystal. They are of the same bond at a surface, at an interface or in a film, where its strain, screening and charge differ. Our shift was too large in 13 of the 14 where our defect was charged (mostly O–H), and too small in 15 of the 22 where it was neutral. On 6 shifts between two forms of a guest, mostly in heavily doped or implanted samples, r²SCAN's mean miss was 2.55 eV (89%), with every sign right. Most of that miss is from two shifts in SiO₂ between forms of opposite charge, which it made about 2.5 times too large.", "known_error": "In our tests in r²SCAN, a cell about twice as large moved 35 shifts at 16 charged defects by a mean 0.02 eV (1.5% of their mean size) and at most 0.08, and 12 shifts at 6 neutral ones by a mean 0.04 eV (6%) and at most 0.15, at a deep defect in silicon. A cutoff of 600 eV with harder PAW files for the light elements moved 20 shifts by a mean 0.01 eV (0.7%). Like atoms' core levels in the perfect cells differ by up to 0.04 eV, and mostly by under 0.01, so a shift of under 0.1 eV means little. Searching 61 defects again, with three times the random moves, found a lower state at 7 of their 183 stable charges (4%).", "notes": ["With one k-point, atoms that should be alike beside a deep defect in silicon can differ in their places and shifts, and the most shifted of them is the one given. This host has shown the same error.", "For Be 1s, r²SCAN's initial-state shifts are rough, and so are its screening parts. The whole shifts aren't affected.", "This PAW file for As freezes the shallow 3d shell that holds the hole, which can put its shifts off, above all beside O or F. ", "In our test on one pair of gas molecules, the frozen core of this PAW file for B made the B 1s shift 7% larger than all-electron ΔSCF's in PySCF."], "lines": [{"line": "Be 1s", "atom": "Be2", "which": "the defect's own Be", "neighbours_in_r²SCAN": "4 As at 2.12 to 2.13 Å", "against": "the line of Be_B(-1) in the same crystal", "shift_eV": {"r²SCAN": 0.91, "HSE06": 0.93, "PBEsol": 0.89}, "agreement_between_methods": "The three methods agree on the sign. They span 0.04 eV, or 4% of their mean size.", "parts_in_r²SCAN_eV": {"initial_state": 0.91, "screening": 0.0}, "alignment_and_images_included_in_r²SCAN_eV": 0.62, "reference_sites_in_r²SCAN": [{"neighbours": "4 As at 2.13 to 2.14 Å"}]}, {"line": "As 3d", "atom": "As1", "which": "part of the defect itself, on no site of As's own or sharing one", "neighbours_in_r²SCAN": "4 As at 2.34 to 2.36 Å", "against": "the line of As in the perfect crystal", "shift_eV": {"r²SCAN": 1.31, "HSE06": 1.37, "PBEsol": 1.19}, "agreement_between_methods": "The three methods agree on the sign. They span 0.18 eV, or 14% of their mean size.", "parts_in_r²SCAN_eV": {"initial_state": 1.71, "screening": -0.4}, "alignment_and_images_included_in_r²SCAN_eV": 0.33, "reference_sites_in_r²SCAN": [{"neighbours": "4 B at 2.07 Å"}]}, {"line": "B 1s", "atom": "B19", "which": "of the B at and around the defect, the one with the largest initial-state shift, which is on or near a site of its own, 3.5 Å from the nearest part of the defect", "neighbours_in_r²SCAN": "4 As at 2.05 to 2.07 Å", "against": "the line of B in the perfect crystal", "shift_eV": {"r²SCAN": 0.57, "HSE06": 0.59, "PBEsol": 0.55}, "agreement_between_methods": "The three methods agree on the sign. They span 0.04 eV, or 7% of their mean size.", "parts_in_r²SCAN_eV": {"initial_state": 0.59, "screening": -0.02}, "alignment_and_images_included_in_r²SCAN_eV": 0.31, "reference_sites_in_r²SCAN": [{"neighbours": "4 As at 2.07 Å"}]}], "structure_in_r²SCAN": {"shape": "One As lies on a 4-fold site of B, with 4 As at 2.34 to 2.36 Å. One Be lies on a 4-fold site of B, with 4 As at 2.12 to 2.13 Å. Those two atoms are 3.43 Å apart.", "largest_force_eV_per_Å": 0.02, "triplet_above_the_closed_shell_at_this_structure_and_k_point_eV": 1.22, "nearest_and_most_shifted_atoms": {"columns": "atom, x, y and z (Å from the defect's middle), and initial-state shift (eV; As 3d, B 1s and Be 1s) from its own site in the perfect crystal, or for one of the defect's own atoms from its reference", "rows": ["As1 -0.034 1.214 -1.214 +1.71", "Be2 0.034 -1.214 1.214 +0.91", "As3 -1.421 -0.120 0.121 +0.56", "As4 1.230 0.075 2.412 -0.34", "As5 1.230 -2.413 -0.075 -0.34", "As6 -1.251 -2.419 2.419 -0.40", "As7 -1.352 2.586 -2.586 +1.18", "As8 1.350 2.574 0.130 +1.18", "As9 1.350 -0.130 -2.574 +1.18", "B10 2.408 -1.151 3.577 +0.12", "B11 2.408 -3.577 1.151 +0.12", "B12 -0.019 -3.583 3.583 +0.07", "B13 -2.419 -3.583 1.183 +0.13", "B14 -2.420 -1.183 3.584 +0.13", "B15 0.011 -3.585 -1.246 +0.17", "B16 0.011 1.246 3.585 +0.17", "B17 -2.443 3.664 -1.213 +0.59", "B18 -2.442 1.213 -3.663 +0.59", "B19 2.426 1.243 -3.659 +0.59", "B20 2.426 3.659 -1.243 +0.59"]}, "references": {"Be_B(-1)": "One Be lies on a 4-fold site of B, with 4 As at 2.13 to 2.14 Å."}, "primitive_cell_Å": ["2.3922 -2.3922 0.0000", "-2.3922 0.0000 -2.3922", "2.3922 2.3922 0.0000"], "supercell_matrix": [[-3, 0, 3], [-3, 0, -3], [-3, -6, -3]], "nearest_image_Å": 14.4}, "run_times": ["r²SCAN relaxation in VASP, with core levels and a triplet's single point, 2 runs (216 atoms): 532 to 537 s each on 16 vCPUs (AMD EPYC, Intel Xeon).", "r²SCAN relaxation of the perfect cell in VASP, with core levels (216 atoms): 388 s on 16 vCPUs (AMD EPYC).", "r²SCAN single point in VASP, and its Bader charges in critic2 (216 atoms): 219 s on 16 vCPUs (Intel Xeon).", "r²SCAN single points without a core hole and with each, in VASP, from a semilocal warm-up, 4 runs (216 atoms): 298 to 603 s each on 16 vCPUs (AMD EPYC, Intel Xeon).", "HSE06 single point without a core hole, in VASP, from a semilocal warm-up, 3 runs (216 atoms): 762 to 1,138 s each on 16 vCPUs (AMD EPYC, Intel Xeon).", "HSE06 single point with a core hole, in VASP, from a semilocal warm-up, 6 runs (216 atoms): 546 to 1,007 s each on 16 vCPUs (AMD EPYC, Intel Xeon).", "PBEsol single points without a core hole and with each, in VASP, from a semilocal warm-up, 4 runs (216 atoms): 149 to 235 s each on 16 vCPUs (AMD EPYC, Intel Xeon).", "PBEsol single point without a core hole, in VASP, from a semilocal warm-up (216 atoms): 89 s on 16 vCPUs (AMD EPYC)."]}